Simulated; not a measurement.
{"formula": "KMg2Cd2As3", "space_group": "R-3m", "property": "orbital make-up of the electronic states", "method": {"name": "r²SCAN+rVV10, with Löwdin's projections of the states", "program": "our DFT code", "known_error": "In our tests on 61 crystals, our DFT code and VASP agreed within 0.05 eV on a centre and 1 point on a share nine times in ten, but another choice of orbitals often changes a share by 10 to 60% of itself, and typically moves a centre by 0.1 eV, or by 0.3 for an early metal's d and 0.7 for a metal's p."}, "notes": ["Our DFT code projects the states on free atoms' orbitals, made orthogonal by Löwdin's method, and our own script averages over energy, so counts and shares are approximate.", "A shell's centre is the mean energy of the middle 80% of its filled states, over all its element's atoms, and its marks are the means around their 10% and 90% points. Its count includes its share of the bonds, so a formally empty shell has one too.", "In our tests against measurement (in arXiv:1505.05245 and arXiv:2007.11150), r²SCAN put the d states of Zn and Cd 1.6 to 3.2 eV too high.", "Energies are from the valence-band top, and states are counted down to −17 eV. A shell may have gaps between its marks, so its centre is a mean and needn't be a level. Weight in a distant band can pull a mark far out, and the centre too.", "The shares of the highest filled and the lowest empty state are means over any states that are degenerate with them. Those within 0.3 eV can differ, since a flatter band nearby can outweigh that state."], "caution": "Some of these results are doubtful; see the notes after them.", "values": {"filled_shells": {"K 3p": {"electrons_per_atom": 6.0, "centre_eV": -14.3, "lower_mark_eV": -14.4, "upper_mark_eV": -14.2}, "Cd 4d": {"electrons_per_atom": 10.0, "centre_eV": -8.78, "lower_mark_eV": -9.1, "upper_mark_eV": -8.3}, "As 4s": {"electrons_per_atom": 1.8, "centre_eV": -10.77, "lower_mark_eV": -11.5, "upper_mark_eV": -6.5}, "As 4p": {"electrons_per_atom": 4.8, "centre_eV": -2.49, "lower_mark_eV": -4.8, "upper_mark_eV": -1.0}}, "shares_within_0.3_eV_of_the_valence_band_top_percent": {"As 4p": 89, "Cd 4d": 5, "the rest": 6}, "shares_within_0.3_eV_of_the_conduction_band_bottom_percent": {"As 4s": 30, "As 4p": 15, "the rest": 55}, "shares_of_the_highest_filled_state_percent": {"As 4p": 90, "Cd 4d": 5, "the rest": 5}, "shares_of_the_lowest_empty_state_percent": {"As 4s": 36, "As 4p": 7, "Cd 4d": 1, "the rest": 56}}, "structure": {"cell": {"a": 4.43, "c": 35.609}, "sites": [["K", "3a", 0, 0, 0], ["Mg", "6c", 0, 0, 0.1984], ["Cd", "6c", 0, 0, 0.4116], ["As", "3b", 0, 0, 0.5], ["As", "6c", 0, 0, 0.2711]], "relaxed_in": "r²SCAN+rVV10", "starting_structure": "a calculated one, made by putting other elements into a structure from the Materials Project or the Crystallography Open Database and relaxing it with the learned potential PET-OMat"}, "ground_state": {"method": "r²SCAN+rVV10", "program": "our DFT code", "energy_above_hull_meV_per_atom": 0, "magnetic_order": "none"}, "notes_on_the_results": {"notes": ["The highest energy at which K 3p holds most of the states is −14.21 eV, and the next band begins 2.30 eV above that.", "The rest of the states lies in shells that aren't named, such as most elements' outer s, or in no orbital, as between the atoms. At the conduction-band bottom it is so large that the named shells are a poor description. Most metals' empty p shells aren't projected on, so their neighbours' counts and shares take in part of that weight.", "The remaining notes are on the crystal's structure and ground state.", "At its size, the gap in r²SCAN+rVV10 is typically 20 to 40% too narrow, by our tests, and can be under half the real one."]}, "run_times": {"this_property": ["Our DFT code, r²SCAN+rVV10 single point with density of states (8 atoms, 8×8×8 k-mesh, 15×15×15 k-mesh for the density of states): 19 s on 16 vCPUs (AMD EPYC)."]}}